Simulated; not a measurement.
{"subject": "Diffusion of one Zr adatom at a close-packed step of Cu(100)", "series": ["Adatoms at a close-packed step of Cu(100), in which the adatom changes", "Zr adatoms at a close-packed step of metals' fcc (100) faces, in which the substrate's metal changes"], "substrate": "The cell has Cu₈₀ and one adatom, in 10.07 × 11.54 Å at 84°, and is 22.9 Å high. It was cut from the fcc crystal (a = 3.561 Å in r²SCAN+rVV10), with close-packed rows along x, and its lowest 40 atoms are held. The slab is the vicinal (9 1 1) face, whose straight steps have no kinks and lie only four or five rows apart. The clean slab was relaxed in each semilocal method, also from one random shake, which found nothing lower by over 0.02 eV. No other reconstruction was tried, whatever the real face does.", "method": {"r²SCAN+rVV10": "Plane-wave PAW in the DFT code, with a cutoff of 450 eV (the middle of a smooth one), 3 × 3 k-points centred on Γ, Gaussian smearing of 0.15 eV extrapolated to zero, and a dipole correction. Spin is collinear, with a free moment. Each site and saddle is converged to 0.03 eV/Å on DFT's own forces, and each saddle's DFT curvature along its path is negative or nearly zero, unless a doubt says otherwise. Forces had an SCF tolerance of 1e-6 eV an atom, which is looser than the default. Each energy had the default, and the program's search for lower electronic states.", "PBEsol": "Converged in the same way at its own lattice constant (+0.1%), with a cutoff of 420 eV. Its points began at r²SCAN+rVV10's, and it had no search of its own for other sites or paths.", "RPBE": "Converged in the same way at its own lattice constant (+3.2%), with a cutoff of 420 eV. r²SCAN+rVV10's points didn't give its barriers, so it had a search of its own, from those paths.", "search": "The learned potential PET-MAD-S v1.6.0, corrected to this case's 27 r²SCAN+rVV10 points, proposed the structures. From 21 unlike places it found 4 sites and traced 4 paths between sites, and 1 exchange with one surface atom, of which DFT followed the lowest if it came within about 0.6 eV of the hops. Every energy here is DFT's, but which sites a saddle joins, and the stability of each point in other directions, rest on that corrected potential.", "left_out": "The energies have no zero-point or thermal part, and no spin–orbit coupling. The cell is neutral, and the surface has no defects but those named."}, "known_errors": ["Against 5 measured barriers along steps, r²SCAN+rVV10's median error is 35% (0.27 eV), and against 10 measured Ehrlich–Schwoebel barriers it is 0.15 eV (120% of their mean size), with 0.68 eV the worst. PBEsol's are 39% and 136%, and RPBE's 30% and 98%. Always guessing the median measured value would err by 18% and 0.05 eV (44%), so both miss our marks. It was noticed afterwards that one measured descent probably counts from a trap at the step's brink. Counted so, r²SCAN+rVV10's median error falls to 0.10 eV (85%), which still misses. Real steps have kinks, at which descent can be easier. On flat faces, mostly of metals, r²SCAN+rVV10's barriers have a median error of 26% against 87 measurements, which misses our mark of 20%.", "Against 26 measured adsorption energies of metal atoms, nearly all on metals, r²SCAN+rVV10's median error is 26% (0.53 eV; always guessing the measured median gives 15%), and it binds too strongly in 21. That misses our mark of 10%.", "A harder search from other starts, begun on another potential, was made for 7 random cases of this sort (1 slower one had not ended, and may do worse). It changed none of 27 barriers by over 0.03 eV, and 1 more had a value in only one of the searches. Rearranged structures are only met by chance, and it met one over 0.1 eV below the usual search's lowest in none of those cases.", "In 4 random cases at steps, one more layer with a finer k-mesh and more vacuum changed barriers by a mean of 0.02 eV (4% of their mean size) and at most 0.05 eV, and adsorption energies by a mean of 0.01 eV (1% or less of their mean size) and at most 0.01 eV. It changed one case's Ehrlich–Schwoebel barriers by more, from +0.09 to -0.06 eV by a hop, and from -0.07 to -0.16 by exchange. Wider terraces weren't tried. "], "meanings": "An adsorption energy is from the clean slab and the free atom, and is negative where the atom binds. The terrace's hop runs along the step, between the first and second rows behind the edge's own. A barrier for descending counts from the lowest site at the brink, or from the terrace's if the brink has none. An Ehrlich–Schwoebel barrier is the descent's saddle less that of the terrace's hop. In an exchange the adatom takes the place of an atom of the edge, and pushes it out to the step's foot. Exchange on the terrace and along the foot isn't covered, though on some (100) faces it is the terrace's easier move.", "doubts": ["Some of these results are doubtful; see the notes after them."], "energies_eV": {"barrier for hopping on the terrace": {"r²SCAN+rVV10": 0.475, "PBEsol": 0.519}, "barrier for hopping along the step's foot": {"r²SCAN+rVV10": 0.288, "PBEsol": 0.299, "RPBE": 0.277}, "barrier for descending by a hop": {"r²SCAN+rVV10": 1.192, "PBEsol": 1.421, "RPBE": 1.204}, "Ehrlich–Schwoebel barrier, by a hop": {"r²SCAN+rVV10": 0.928, "PBEsol": 1.127}, "barrier for descending by exchange": {"r²SCAN+rVV10": 0.296, "PBEsol": 0.235, "RPBE": 0.189}, "Ehrlich–Schwoebel barrier, by exchange": {"r²SCAN+rVV10": 0.032, "PBEsol": -0.059}, "energy at the step's foot, from the terrace": {"r²SCAN+rVV10": -0.883, "PBEsol": -0.903, "RPBE": -0.787}, "adsorption energy at the step's foot": {"r²SCAN+rVV10": -5.216, "PBEsol": -6.034, "RPBE": -4.633}, "adsorption energy in the rearranged structure": {"r²SCAN+rVV10": -5.467}}, "not_found": ["RPBE has no barrier for hopping on the terrace, as it didn't converge on a saddle at the top of the path."], "agreement_between_methods": ["The barrier for hopping along the step's foot spans 0.022 eV among these 3 methods, or 8% of their mean size.", "They disagree on the sign of the Ehrlich–Schwoebel barrier, by exchange.", "The adsorption energy at the step's foot spans 1.401 eV among these 3 methods, or 26% of their mean size.", "Of descent by a hop and descent by exchange, descent by exchange is lower in r²SCAN+rVV10, PBEsol and RPBE."], "rates_per_second": {"about": "At 25, 100, 250 and 400 °C, for crossing one copy of that saddle from the site that its barrier counts from, by transition-state theory with no tunnelling or recrossing. Every method takes r²SCAN+rVV10's prefactors, which treat the adatom alone, on a held slab, as a quantum harmonic oscillator. The prefactors haven't been checked against measurements, and an error of 0.1 eV in a barrier changes a rate 49-fold at 25 °C and 5.6-fold at 400 °C.", "hopping on the terrace": {"prefactor": "2.8e12, 2.8e12, 2.8e12, 2.8e12 (from vibrations of 3.1, 3.1 and 4.9 THz at the site, and 3.4 and 5.0 THz across the saddle)", "r²SCAN+rVV10": "2.7e4, 1.1e6, 7.5e7, 7.8e8", "PBEsol": "4.8e3, 2.8e5, 2.8e7, 3.7e8", "fastest_over_slowest": "5.5, 3.9, 2.7, 2.1"}, "hopping along the step's foot": {"prefactor": "2.7e12, 2.7e12, 2.7e12, 2.7e12 (from vibrations of 2.6, 3.8 and 5.2 THz at the site, and 3.9 and 5.0 THz across the saddle)", "r²SCAN+rVV10": "3.6e7, 3.4e8, 4.5e9, 1.9e10", "PBEsol": "2.4e7, 2.4e8, 3.5e9, 1.5e10", "RPBE": "5.6e7, 4.8e8, 5.7e9, 2.2e10", "fastest_over_slowest": "2.4, 2, 1.6, 1.5"}, "descending by a hop": {"prefactor": "3.9e12, 3.9e12, 3.9e12, 3.9e12 (from vibrations of 3.0, 3.1 and 4.8 THz at the site, and 2.6 and 4.5 THz across the saddle)", "r²SCAN+rVV10": "2.8e-8, 3.1e-4, 1.3e1, 4.6e3", "PBEsol": "3.7e-12, 2.5e-7, 7.9e-2, 8.9e1", "RPBE": "1.7e-8, 2.1e-4, 9.8e0, 3.7e3", "fastest_over_slowest": "7.4e3, 1.2e3, 1.6e2, 52"}, "descending by exchange": {"prefactor": "2.8e12, 2.8e12, 2.8e12, 2.8e12 (assumed to be that for hopping on the terrace, so these rates may be tenfold off or more)", "r²SCAN+rVV10": "2.8e7, 2.8e8, 4.0e9, 1.7e10", "PBEsol": "3.0e8, 1.9e9, 1.5e10, 4.9e10", "RPBE": "1.8e9, 7.9e9, 4.3e10, 1.1e11", "fastest_over_slowest": "64, 28, 11, 6.3"}}, "sites_and_saddles_in_r²SCAN+rVV10": {"terrace site": {"nearest_neighbours_A": "2 Cu at 2.53, 2 Cu at 2.55", "distance_beyond_the_edge's_row_A": -3.76, "height_over_the_edge's_row_A": 1.83, "most_displaced_atom_of_the_slab": "Cu, by 0.07 Å", "adatom's_Bader_charge_e": 1.11, "adatom's_Hirshfeld_moment_muB": 0.89, "cell's_moment_muB": 1.12, "change_in_the_work_function_eV": -0.91, "atoms_around_the_adatom_A": "Zr 0.00 0.00 0.00; Cu 1.31 -0.99 -1.94; Cu -1.31 -0.98 -1.93; Cu 1.29 1.57 -1.54; Cu -1.31 1.56 -1.53; Cu -0.01 0.57 -3.46"}, "saddle on the terrace": {"energy_over_the_terrace_site_eV": 0.475, "nearest_neighbours_A": "1 Cu at 2.39, 1 Cu at 2.42", "distance_beyond_the_edge's_row_A": -3.76, "height_over_the_edge's_row_A": 1.85, "most_displaced_atom_of_the_slab": "Cu, by 0.23 Å", "adatom's_Bader_charge_e": 1.08, "adatom's_Hirshfeld_moment_muB": 1.15, "cell's_moment_muB": 1.42, "change_in_the_work_function_eV": -0.84, "adatom's_rough_share_of_the_motion_along_the_path": 0.94, "atoms_around_the_adatom_A": "Zr 0.00 0.00 0.00; Cu 0.00 -1.08 -2.14; Cu 0.00 1.73 -1.69; Cu -2.44 -0.93 -1.85; Cu 2.45 -0.94 -1.86; Cu 2.45 1.49 -1.49; Cu -2.45 1.50 -1.49; Cu -1.26 0.58 -3.50; Cu 1.27 0.58 -3.50; Cu 0.01 -3.46 -2.33"}, "site at the brink": {"energy_over_the_terrace_site_eV": 0.212, "nearest_neighbours_A": "2 Cu at 2.53, 1 Cu at 2.57, 1 Cu at 2.58", "distance_beyond_the_edge's_row_A": -1.29, "height_over_the_edge's_row_A": 1.81, "most_displaced_atom_of_the_slab": "Cu, by 0.08 Å", "adatom's_Bader_charge_e": 1.08, "adatom's_Hirshfeld_moment_muB": 1.06, "cell's_moment_muB": 1.46, "change_in_the_work_function_eV": -0.97, "atoms_around_the_adatom_A": "Zr 0.00 0.00 0.00; Cu 1.31 -0.97 -1.93; Cu -1.31 -0.97 -1.94; Cu 1.28 1.58 -1.58; Cu -1.28 1.59 -1.58; Cu 0.00 0.61 -3.45"}, "saddle of the descent by a hop": {"energy_over_the_terrace_site_eV": 1.404, "nearest_neighbours_A": "2 Cu at 2.45", "distance_beyond_the_edge's_row_A": 0.62, "height_over_the_edge's_row_A": 1.87, "most_displaced_atom_of_the_slab": "Cu, by 0.11 Å", "adatom's_Bader_charge_e": 0.86, "adatom's_Hirshfeld_moment_muB": 1.85, "cell's_moment_muB": 2.27, "change_in_the_work_function_eV": -0.98, "adatom's_rough_share_of_the_motion_along_the_path": 0.92, "atoms_around_the_adatom_A": "Zr 0.00 0.00 0.00; Cu 1.34 -0.34 -2.03; Cu -1.34 -0.34 -2.03; Cu 0.00 1.30 -3.28; Cu -1.25 -2.77 -2.25; Cu 1.26 -2.78 -2.25; Cu 0.00 -1.28 -3.84"}, "saddle of the descent by exchange": {"energy_over_the_terrace_site_eV": 0.507, "nearest_neighbours_A": "1 Cu at 2.40, 1 Cu at 2.44, 1 Cu at 2.63, 1 Cu at 2.66", "distance_beyond_the_edge's_row_A": -1.12, "height_over_the_edge's_row_A": 1.51, "most_displaced_atom_of_the_slab": "Cu, by 0.75 Å", "adatom's_Bader_charge_e": 1.23, "adatom's_Hirshfeld_moment_muB": 0.43, "cell's_moment_muB": 0.68, "change_in_the_work_function_eV": -0.84, "adatom's_rough_share_of_the_motion_along_the_path": 0.35, "atoms_around_the_adatom_A": "Zr 0.00 0.00 0.00; Cu -0.77 -1.44 -1.75; Cu -0.69 2.06 -1.11; Cu 1.84 1.40 -1.26; Cu 1.81 -1.13 -1.59; Cu 0.52 0.39 -3.07; Cu -3.09 1.37 -1.24; Cu -1.91 0.41 -3.11; Cu -3.19 -1.11 -1.61; Cu 0.64 2.93 -2.82"}, "site at the step's foot": {"energy_over_the_terrace_site_eV": -0.883, "nearest_neighbours_A": "2 Cu at 2.57, 1 Cu at 2.60, 1 Cu at 2.61, 1 Cu at 2.62", "distance_beyond_the_edge's_row_A": 2.54, "height_over_the_edge's_row_A": 0.19, "most_displaced_atom_of_the_slab": "Cu, by 0.07 Å", "adatom's_Bader_charge_e": 1.28, "adatom's_Hirshfeld_moment_muB": 0.0, "change_in_the_work_function_eV": -0.63, "atoms_around_the_adatom_A": "Zr 0.00 0.00 0.00; Cu 1.29 -0.91 -2.03; Cu -1.31 -0.90 -2.03; Cu -0.01 -2.53 -0.57; Cu 1.28 1.58 -1.64; Cu -1.28 1.60 -1.63; Cu 2.47 -2.42 -0.54; Cu -2.48 -2.43 -0.54; Cu -0.01 0.59 -3.59"}, "saddle along the step's foot": {"energy_over_the_terrace_site_eV": -0.595, "nearest_neighbours_A": "1 Cu at 2.43, 1 Cu at 2.51, 1 Cu at 2.68, 1 Cu at 2.69", "distance_beyond_the_edge's_row_A": 2.38, "height_over_the_edge's_row_A": 0.26, "most_displaced_atom_of_the_slab": "Cu, by 0.28 Å", "adatom's_Bader_charge_e": 1.27, "adatom's_Hirshfeld_moment_muB": 0.42, "cell's_moment_muB": 0.62, "change_in_the_work_function_eV": -0.58, "adatom's_rough_share_of_the_motion_along_the_path": 0.86, "atoms_around_the_adatom_A": "Zr 0.00 0.00 0.00; Cu -0.02 -0.80 -2.30; Cu -0.01 1.78 -1.78; Cu 1.22 -2.31 -0.59; Cu -1.25 -2.30 -0.58; Cu 2.46 -0.68 -1.93; Cu -2.49 -0.67 -1.93; Cu 2.45 1.75 -1.64; Cu -2.48 1.76 -1.64; Cu 1.27 0.77 -3.66; Cu -1.30 0.77 -3.66; Cu -0.02 -3.28 -2.50"}, "rearranged structure": {"energy_over_the_terrace_site_eV": -1.134, "nearest_neighbours_A": "1 Cu at 2.61, 2 Cu at 2.65, 1 Cu at 2.67, 1 Cu at 2.68, 2 Cu at 2.71", "distance_beyond_the_edge's_row_A": 0.05, "height_over_the_edge's_row_A": 0.35, "most_displaced_atom_of_the_slab": "Cu, by 2.46 Å, with its neighbours 1 Cu at 2.36, 1 Cu at 2.48, 2 Cu at 2.49, 1 Cu at 2.50, 1 Cu at 2.52, 1 Cu at 2.53, 1 Cu at 2.54, 1 Cu at 2.55, 1 Cu at 2.61, 1 Zr at 2.67 Å", "adatom's_Bader_charge_e": 1.41, "adatom's_Hirshfeld_moment_muB": 0.0, "change_in_the_work_function_eV": -0.37, "atoms_around_the_adatom_A": "Zr 0.00 0.00 0.00; Cu 2.59 0.04 -0.34; Cu -0.05 -2.55 -0.72; Cu -2.63 0.05 -0.37; Cu 1.18 1.56 -1.82; Cu 1.21 -0.93 -2.21; Cu -1.29 -0.92 -2.20; Cu -1.31 1.61 -1.75; Cu 2.41 2.43 0.00; Cu 2.44 -2.41 -0.66; Cu -2.53 -2.41 -0.65; Cu -0.05 0.61 -3.76"}}, "clean_surface": {"work_function_eV": {"r²SCAN+rVV10": 4.56, "PBEsol": 4.6, "RPBE": 4.28}}, "free_atom": {"moment_muB": {"r²SCAN+rVV10": 4.0, "PBEsol": 4.0, "RPBE": 2.0}, "note": "Each is that method's lowest state, while the real atom has 2 unpaired electrons (by ASE's table)."}, "notes_on_the_results": {"doubts": ["The search met a structure in which the atom has gone beneath the surface, or displaced or reacted with its atoms, and which is 0.25 eV lower in r²SCAN+rVV10 and 0.36 eV lower in RPBE. So any barriers are those of a metastable adatom, and the barrier to that structure, which wasn't calculated, may be lower."]}, "run_times": ["r²SCAN+rVV10 relaxation of a bulk metal in the DFT code (1 atoms): 8 s on 8 vCPUs (AMD EPYC).", "r²SCAN+rVV10 relaxation of a clean slab (80 atoms): 394 s on 16 vCPUs (AMD EPYC).", "search for sites and paths on the learned potential PET-MAD-S v1.6.0 (81 atoms): 311 s on 8 vCPUs (Intel Xeon).", "r²SCAN+rVV10 single points that steer the search in the DFT code, 5 runs (81 atoms): 236 to 794 s each on 16 vCPUs (AMD EPYC, Intel Xeon).", "search for sites and paths on the learned potential PET-MAD-S v1.6.0, corrected to the DFT points so far, 6 runs (81 atoms): 173 to 631 s each on 8 vCPUs (AMD EPYC).", "r²SCAN+rVV10 points that settle a minimum, and its search for lower states, in the DFT code, 4 runs (81 atoms): 532 to 1,006 s each on 16 vCPUs (AMD EPYC, Intel Xeon).", "r²SCAN+rVV10 points that settle a saddle, and its search for lower states, in the DFT code, 4 runs (81 atoms): 875 to 3,324 s each on 16 vCPUs (AMD EPYC, Intel Xeon).", "r²SCAN+rVV10 single point of a clean slab, with the search for lower states, in the DFT code (80 atoms): 399 s on 16 vCPUs (AMD EPYC).", "r²SCAN+rVV10 states of a free atom in the DFT code (1 atoms): 291 s on 8 vCPUs (AMD EPYC).", "r²SCAN+rVV10 single points for the adatom's vibrations in the DFT code, 6 runs (81 atoms): 448 to 1,652 s each on 16 vCPUs (AMD EPYC, AMD EPYC 9755, Intel Xeon).", "PBEsol relaxation of a bulk metal in the DFT code (1 atoms): 7 s on 8 vCPUs (AMD EPYC).", "PBEsol relaxation of a clean slab, 2 runs (80 atoms): 33 to 232 s each on 16 vCPUs (AMD EPYC).", "PBEsol single point of a clean slab, with the search for lower states, in the DFT code (80 atoms): 256 s on 16 vCPUs (AMD EPYC).", "PBEsol states of a free atom in the DFT code (1 atoms): 100 s on 8 vCPUs (AMD EPYC).", "PBEsol points that settle a minimum, and its search for lower states, in the DFT code, 3 runs (81 atoms): 385 to 1,393 s each on 16 vCPUs (AMD EPYC, Intel Xeon).", "PBEsol points that settle a saddle, and its search for lower states, in the DFT code, 4 runs (81 atoms): 382 to 876 s each on 16 vCPUs (AMD EPYC, Intel Xeon).", "RPBE relaxation of a bulk metal in the DFT code (1 atoms): 6 s on 8 vCPUs (AMD EPYC).", "RPBE relaxation of a clean slab, 2 runs (80 atoms): 34 to 230 s each on 16 vCPUs (AMD EPYC).", "RPBE single point of a clean slab, with the search for lower states, in the DFT code (80 atoms): 323 s on 16 vCPUs (AMD EPYC).", "RPBE states of a free atom in the DFT code (1 atoms): 22 s on 8 vCPUs (AMD EPYC).", "RPBE points that settle a minimum, and its search for lower states, in the DFT code, 4 runs (81 atoms): 397 to 1,019 s each on 16 vCPUs (AMD EPYC, Intel Xeon).", "RPBE points that settle a saddle, and its search for lower states, in the DFT code, 6 runs (81 atoms): 283 to 1,801 s each on 16 vCPUs (AMD EPYC, Intel Xeon).", "RPBE single points that steer the search in the DFT code, 2 runs (81 atoms): 187 to 269 s each on 16 vCPUs (AMD EPYC 9755, Intel Xeon 6975P-C)."]}